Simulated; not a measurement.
{"formula": "ScRhPtAu", "space_group": "Pmmm", "property": "optical response and colour of a metal", "method": {"name": "r²SCAN", "program": "dft", "known_error": "In our tests on 21 metals, its reflectance near 633 nm missed the measured one by 4 percentage points in the median, but by 19 to 28 in copper, TiN and AuAl₂, and in an earlier test by 38 in VN."}, "notes": ["The spectrum is that of independent particles, without local fields or spin–orbit coupling. The free electrons' damping isn't calculated, but taken as 0.1 eV. The transitions between bands are smeared by 0.1 eV, and their lifetimes, which would smooth peaks and dips, are left out.", "A reflectance is a flat surface's at normal incidence, and the colour is that of its mirror reflection in daylight. They and ε are means over polarisations. The film is free-standing and has that mean ε, and the sunlight is AM1.5G. The sphere is far smaller than the wavelength, and a value for a range is a mean over photon energy.", "r²SCAN puts the filled d bands of Au too high, so any transitions from them begin too low, in a true metal by some tenths of an eV.", "The lowest plasmon is taken as the first energy at which ε₁ rises through zero with an ε₂ under 2, or under 5 if that zero is sharp. The strongest peak of energy loss can lie far higher. Over 8 eV ε₁ often grazes zero, so the plasmon can be many eV wide, and another zero could have counted. Its energy hasn't been tested against measurement."], "structure": {"cell": {"a": 3.891, "b": 4.034, "c": 4.069}, "sites": [["Sc", "1a", 0, 0, 0], ["Rh", "1f", 0.5, 0.5, 0], ["Pt", "1d", 0.5, 0, 0.5], ["Au", "1g", 0, 0.5, 0.5]], "relaxed_in": "r²SCAN", "starting_structure": "a calculated one from the Alexandria database"}, "values": {"unscreened_plasma_energy_of_free_electrons_eV": 4.32, "least_unscreened_plasma_energy_over_polarisations_eV": 4.11, "polarisation_of_plasmon_and_onset": "along c", "lowest_plasmon_eV": 11.25, "interband_onset_eV": null, "reflectance_percent": {"450 nm": 61, "550 nm": 61, "633 nm": 56, "650 nm": 56}, "permittivity_at_633_nm": {"ε1": 19, "ε2": 32}, "interband_ε2": {"0.5 eV": 45, "0.75 eV": 26, "1 eV": 22, "1.25 eV": 19, "1.5 eV": 15, "2 eV": 33, "3 eV": 22, "5 eV": 7.8}, "colour_CIELAB": {"L*": 82, "a*": -3, "b*": -1, "C*": 3}, "sunlight_absorbed_by_an_opaque_piece_percent": 43, "daylight_through_a_10_nm_film_percent": 11, "width_of_hyperbolic_range_eV": 0.0, "absorption_of_a_small_sphere_in_water_um2_per_um3": {"400 to 700 nm": 8.6, "700 to 1350 nm": 4.8}, "mean_interband_ε2_from_800_to_2500_nm": 23}, "ground_state": {"method": "r²SCAN", "program": "dft", "energy_above_hull_meV_per_atom": 12, "magnetic_order": "none"}, "notes_on_the_results": {"notes": ["The free electrons' plasma energy is 4.32 eV (4.1 along a, 4.1 along b and 4.7 along c). The plasmon is given for light polarised along c, where the crystal conducts best. That polarisation's ε₁ first rises through zero at 1.11 eV, but with an ε₂ of 22 that is too damped to count as a plasmon. The lowest zero that is sharp, or has little loss, is the plasmon at 11.25 eV.", "Up to 8 eV, the mean ε₂ of the transitions between bands has a local peak of 38 at 2.2 eV. For light polarised along c, the ε₂ of the transitions between bands is already over 1 at 0.3 eV, the lowest energy that is looked at, so no onset is given. A clear window, in which it stays under 1 just above the plasmon, is looked for only where the plasmon lies under 5 eV.", "At 633 nm, depending on the polarisation, it reflects 58% along a, 55% along b and 56% along c, a contrast of 3 points.", "Between 0.5 and 5 eV, a small sphere of it in water absorbs with its most prominent peak at 1.39 eV, where its cross-section for each volume is 5.8 μm² per μm³ and ε is 3.1 + 18i for the polarisation that absorbs most. By 5 eV that cross-section has risen further, to 66. The sphere's plasmon needs ε₁ near −3.5 and a small ε₂.", "From 2.28 eV to 2.61 eV, ε₁ is negative for one polarisation and positive for another, and that is the widest of several such stretches. But to count as hyperbolic it has to be larger in size than ε₂ in both, and no such range is 0.05 eV wide. Within that stretch it comes nearest at 2.37 eV, where ε is 3.0 + 41i along a, 6.1 + 31i along b and −6.6 + 33i along c."]}, "run_times": {"this_property": ["r²SCAN single point with independent-particle optics (4 atoms, 896 k-points, 448-point k-mesh for the optics, 68 bands, k·p interpolation between the k-points): 44 s on 4 vCPUs (AMD EPYC)."]}}